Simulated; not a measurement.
{"formula": "TlPt(SO4)2", "space_group": "C2/m", "property": "orbital make-up of the electronic states", "method": {"name": "r²SCAN, with Löwdin's projections of the states", "program": "our DFT code", "known_error": "In our tests on 61 crystals, our DFT code and VASP agreed within 0.05 eV on a centre and 1 point on a share nine times in ten, but another choice of orbitals often changes a share by 10 to 60% of itself, and typically moves a centre by 0.1 eV, or by 0.3 for an early metal's d and 0.7 for a metal's p."}, "notes": ["Our DFT code projects the states on free atoms' orbitals, made orthogonal by Löwdin's method, and our own script averages over energy, so counts and shares are approximate.", "A shell's centre is the mean energy of the middle 80% of its filled states, over all its element's atoms, and its marks are the means around their 10% and 90% points. Its count includes its share of the bonds, so a formally empty shell has one too.", "What a shell has below the lowest energy that is counted, as in the 2s bands of N, O and F, is left out, so its count can be short.", "Energies are from the valence-band top, and states are counted down to −12 eV, or −17 for Tl 6s. A shell may have gaps between its marks, so its centre is a mean and needn't be a level. Weight in a distant band can pull a mark far out, and the centre too.", "The shares of the highest filled and the lowest empty state are means over any states that are degenerate with them. Those within 0.3 eV can differ, since a flatter band nearby can outweigh that state.", "The rest of the states lies in shells that aren't named, such as most elements' outer s, or in no orbital, as between the atoms. Most metals' empty p shells aren't projected on, so their neighbours' counts and shares take in part of that weight.", "These states are calculated without spin–orbit coupling, which would split Pt 5d and Tl 6p.", "The remaining notes are on the crystal's structure and ground state.", "The magnetic orders were compared without spin–orbit coupling, which is strong on Pt, and can change which is lowest.", "r²SCAN can choose the wrong magnetic order, or give one to a crystal that really has none."], "caution": "The crystal's structure or ground state is in some doubt; see the notes after the results.", "values": {"filled_shells": {"Tl 6s": {"electrons_per_atom": 2.0, "centre_eV": -2.66, "lower_mark_eV": -5.2, "upper_mark_eV": -1.3}, "Tl 6p": {"electrons_per_atom": 0.4, "centre_eV": -4.5, "lower_mark_eV": -8.9, "upper_mark_eV": -1.6}, "Pt 5d": {"electrons_per_atom": 8.0, "centre_eV": -2.67, "lower_mark_eV": -7.0, "upper_mark_eV": -0.4}, "S 3p": {"electrons_per_atom": 1.2, "centre_eV": -7.14, "lower_mark_eV": -8.7, "upper_mark_eV": -3.7}, "O 2p": {"electrons_per_atom": 4.8, "centre_eV": -4.07, "lower_mark_eV": -8.3, "upper_mark_eV": -1.3}}, "shares_within_0.3_eV_of_the_valence_band_top_percent": {"O 2p": 46, "Pt 5d": 46, "Tl 6s": 1, "S 3p": 1, "the rest": 6}, "shares_within_0.3_eV_of_the_conduction_band_bottom_percent": {"Pt 5d": 64, "O 2p": 22, "S 3p": 2, "the rest": 11}, "shares_of_the_highest_filled_state_percent": {"O 2p": 46, "Pt 5d": 45, "S 3p": 1, "the rest": 8}, "shares_of_the_lowest_empty_state_percent": {"Pt 5d": 66, "O 2p": 19, "S 3p": 2, "Tl 6p": 1, "the rest": 11}}, "structure": {"cell": {"a": 8.505, "b": 5.124, "c": 8.303, "beta": 92.19}, "sites": [["Tl", "2a", 0, 0, 0], ["Pt", "2c", 0, 0, 0.5], ["S", "4i", 0.3816, 0, 0.6908], ["O", "4i", 0.2709, 0, 0.5536], ["O", "4i", 0.3189, 0, 0.8506], ["O", "8j", 0.0105, 0.2627, 0.3181]], "relaxed_in": "r²SCAN", "starting_structure": "a calculated one from the Alexandria database"}, "ground_state": {"method": "r²SCAN", "program": "our DFT code", "energy_above_hull_meV_per_atom": 15, "magnetic_order": "antiferromagnetic"}, "notes_on_the_results": {"notes": ["The remaining notes are on the crystal's structure and ground state.", "Without a U, the gap in r²SCAN of a compound with moments on an open d shell can be several times too narrow."]}, "run_times": {"this_property": ["Our DFT code, r²SCAN single point with density of states (24 atoms, 100 k-points, 1,152-point k-mesh for the density of states, spin-polarised): 5.5 min on 16 vCPUs (Intel Xeon)."]}}